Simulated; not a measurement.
{"material": "amorphous Si₇₄Al₁₈La₈ oxide", "family": "silicate, aluminate and oxynitride glasses", "design": {"Al": 18, "Mg": 0, "Sr": 0, "La": 8, "Y": 0, "Sc": 0, "Ta": 0, "Ti": 0, "nitrogen": 0}, "nominal_atomic_percent": {"Si": 25.78, "Al": 6.27, "La": 2.79, "O": 65.16}, "method": "A learned potential (a NEP fitted to r²SCAN) cooled 16 melts of about 399 atoms from 3940 K at 7 K/ps in LAMMPS. Anions were kept from pairing in the melts, and any percentage of N in the name is of the anions. The densities and neighbours are the potential's, at 300 K, over the 16 that stayed amorphous. The mean coordination counts the anions around a cation, which lie within 2.4 Å of Al, 3.2 Å of La and 2.1 Å of Si. The neighbours are counted in the same way. The rest are means over small cells, which the potential quenched faster. r²SCAN in the DFT code relaxed the atoms without spin, in a cell whose volume the potential had set, and HSE06 was run on the result. A gap lies between a cell's highest filled and lowest empty levels at Γ, so tail and defect states count. The formation energy is from the elements' crystals and O₂ and N₂ molecules, with no correction. The quench is many orders of magnitude faster than any real melt's, and the glass has no hydrogen or pores, so a deposited film may be denser or lighter. This composition may crystallise or unmix when it is really melted.", "check_against_measurements": {"summary": "This method's density was compared with 56 measurements on bulk silicate, aluminate and oxynitride glasses, of which 23 were new after the potential's last refit. It was 4% low on average and 11% low at worst, in the only glass with Ta, and a change between two glasses was off by 3.7% (root mean square). Only one glass had Ti, and every one with nitrogen also had Mg, Sr, Sc, Y or La. The number density is the same quantity over the known mean mass, so it has the same errors. No deposited film was compared, and nor was any gap, formation energy or coordination number.", "properties": {"density": {"bar": "met", "least_change_taken_as_resolved": "8%"}, "number density": {"bar": "met", "least_change_taken_as_resolved": "8%"}}}, "density_g_per_cm3": {"mean": 2.589, "standard_error": 0.013}, "atoms_per_nm3": {"mean": 67.172, "standard_error": 0.313}, "mean_coordination": {"mean": 4.235, "standard_error": 0.008}, "formation_energy_ev_per_atom": {"mean": -3.002, "standard_error": 0.013}, "r2scan_gap_ev": {"mean": 4.288, "standard_error": 0.253}, "hse06_gap_ev": {"mean": 5.755, "standard_error": 0.195}, "each_glass_density_g_per_cm3": [2.588, 2.613, 2.576, 2.608, 2.578, 2.527, 2.536, 2.574, 2.572, 2.564, 2.495, 2.613, 2.69, 2.588, 2.694, 2.612], "neighbours": {"Al": {"O": {"number": 4.072, "distance_angstrom": 1.778}}, "La": {"O": {"number": 6.791, "distance_angstrom": 2.608}}, "Si": {"O": {"number": 3.999, "distance_angstrom": 1.627}}}, "small_cells": {"asked": 6, "relaxed": 6, "with_hse06": 6, "whose_relaxation_ended_early": 0, "with_crystalline_order": 0}, "run_times": ["a learned potential's quench at 7 K/ps in LAMMPS, 4 melts to a run, 4 runs (399 atoms): 3,759 to 4,385 s each on 4 vCPUs (AMD EPYC).", "a learned potential's quench of 6 small cells in LAMMPS (80 atoms): 222 s on 4 vCPUs (AMD EPYC).", "r²SCAN relaxation, 6 runs (78 to 80 atoms): 24 to 81 s each on 16 vCPUs (AMD EPYC, Intel Xeon).", "r²SCAN single point, 6 runs (78 to 80 atoms): 5 to 9 s each on 16 vCPUs (AMD EPYC, Intel Xeon).", "HSE06 single point, 6 runs (78 to 80 atoms): 10 to 30 s each on 16 vCPUs (AMD EPYC, Intel Xeon)."]}